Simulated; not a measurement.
{"formula": "Sc2MnPd", "space_group": "P4/mmm", "property": "Bader charges", "method": {"name": "r²SCAN, with Bader's analysis of the density", "program": "our DFT code", "known_error": "In our tests on over 100 crystals, our DFT code's and VASP's mean charges of an element differed by 0.01 e in the median, and by about 0.3 e at most, in perchlorates, where our DFT code's match a calculation with all the electrons."}, "notes": ["A Bader charge is not an oxidation state: in a salt it's usually smaller, and in an alloy it also counts how the atoms share the space.", "Our own script averages the atoms' charges, and gives any maximum of the density on a bond between two like atoms of a non-metal or metalloid to those atoms.", "Electrons between the atoms, as in an electride, count as an atom's unless the density has a maximum there.", "The remaining notes are on the crystal's structure and ground state.", "r²SCAN can give a metal moments that are too large, or that the real one lacks, and can choose the wrong order."], "values": {"mean_charges_e": {"Sc": 1.45, "Mn": -1.14, "Pd": -1.76}, "mean_basin_volumes_Å3": {"Sc": 11.8, "Mn": 23.8, "Pd": 26.4}}, "structure": {"cell": {"a": 3.371, "c": 6.494}, "sites": [["Sc", "2g", 0, 0, 0.2539], ["Mn", "1c", 0.5, 0.5, 0], ["Pd", "1d", 0.5, 0.5, 0.5]], "relaxed_in": "r²SCAN", "starting_structure": "a calculated one from the Alexandria database"}, "ground_state": {"method": "r²SCAN", "program": "our DFT code", "energy_above_hull_meV_per_atom": 50, "magnetic_order": "ferromagnetic"}, "run_times": {"this_property": ["Our DFT code, r²SCAN single point with Bader charges (4 atoms, 2,744 k-points, spin-polarised): 1.8 min on 4 vCPUs (Intel Xeon)."]}}